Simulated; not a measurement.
{"formula": "Ag2CdSnS4", "space_group": "Pm", "property": "electric field gradients and quadrupole couplings", "method": {"name": "r²SCAN+rVV10", "program": "dft", "known_error": "In our tests on 74 crystals, 83 quadrupole couplings of various elements lay typically 10% from the measured ones, and within 25% four times in five, though small ones can be far off."}, "notes": ["The gradients are for atoms at rest. Vzz is the tensor's principal value of largest size. A coupling is the size of eQVzz/h, for the isotope's tabulated quadrupole moment Q (Stone, IAEA, INDC(NDS)-0833, 2021). A site's number counts its element's sites in the structure's order.", "Spin–orbit coupling is left out, which can move the gradients at and beside Sn. In our tests it moved some heavy elements' by next to nothing, and Bi's in Bi₂Se₃ by over half.", "The remaining notes are on the crystal's structure and ground state.", "r²SCAN+rVV10 puts Cu's and Ag's filled d levels too high, so such a compound's gap is typically 0.6 to 1.1 eV too narrow, and can close."], "caution": "Some of these results are doubtful; see the notes after them.", "structure": {"cell": {"a": 6.756, "b": 3.995, "c": 7.219, "beta": 90.7}, "sites": [["Ag", "1a", 0, 0, 0], ["Ag", "1a", 0.491, 0, 0.6425], ["Cd", "1b", 0.031, 0.5, 0.5037], ["Sn", "1b", 0.5033, 0.5, 0.1746], ["S", "1a", 0.1285, 0, 0.6801], ["S", "1a", 0.626, 0, -0.0035], ["S", "1b", 0.1512, 0.5, 0.17], ["S", "1b", 0.6471, 0.5, 0.4773]], "relaxed_in": "r²SCAN+rVV10", "starting_structure": "a calculated one from the Materials Project"}, "values": {"sites": {"Ag1": {"Vzz_1e21_V_per_m2": -5.52, "asymmetry": 0.44}, "Ag2": {"Vzz_1e21_V_per_m2": -9.79, "asymmetry": 0.7}, "Cd": {"Vzz_1e21_V_per_m2": 9.12, "asymmetry": 0.96}, "Sn": {"Vzz_1e21_V_per_m2": -11.6, "asymmetry": 0.36}, "S1": {"Vzz_1e21_V_per_m2": -0.98, "asymmetry": 0.54, "Vzz_axis": "at 62° to its shortest bond (to Cd)", "isotope": "33S", "quadrupole_coupling_size_MHz": 1.65, "highest_NQR_line_MHz": 0.864}, "S2": {"Vzz_1e21_V_per_m2": -12.2, "asymmetry": 0.7, "Vzz_axis": "at 89° to its shortest bond (to Sn)", "isotope": "33S", "quadrupole_coupling_size_MHz": 20.4, "highest_NQR_line_MHz": 11.0}, "S3": {"Vzz_1e21_V_per_m2": 14.3, "asymmetry": 0.24, "Vzz_axis": "along a (towards a neighbouring Sn)", "isotope": "33S", "quadrupole_coupling_size_MHz": 24.1, "highest_NQR_line_MHz": 12.2}, "S4": {"Vzz_1e21_V_per_m2": 13.3, "asymmetry": 0.27, "Vzz_axis": "towards a neighbouring Sn", "isotope": "33S", "quadrupole_coupling_size_MHz": 22.4, "highest_NQR_line_MHz": 11.3}}}, "ground_state": {"method": "r²SCAN+rVV10", "program": "dft", "energy_above_hull_meV_per_atom": 74, "magnetic_order": "none"}, "notes_on_the_results": {"notes": ["By Löwdin's projections, S2's p orbital along the axis of Vzz holds 1.78 electrons, and the two across it 1.44 each on average; S3's p orbital along the axis of Vzz holds 1.36 electrons, and the two across it 1.76 each on average; S4's p orbital along the axis of Vzz holds 1.36 electrons, and the two across it 1.75 each on average. These counts move charge from anions to cations, so they compare only between sites with like neighbours, and to about 0.03 electron. In our tests such counts followed large changes of a gradient, but not always those of about 10%.", "At Ag1, Ag2, Cd and Sn, a coarser mesh of k-points may change the gradient by up to a quarter, or by 0.04 × 10²¹ V/m² where it is small.", "Where the asymmetry is near 1, Vzz's sign and axis say little.", "The remaining notes are on the crystal's structure and ground state.", "Another structure of this formula, one from OQMD in space group Pc, lies 68 meV per atom below the crystal."]}, "run_times": {"this_property": ["r²SCAN+rVV10 single point with electric field gradients, 2 runs (8 atoms): 27 s (960 k-points) and 42 s (2,016 k-points) on 16 vCPUs (AMD EPYC).", "r²SCAN+rVV10 single point (8 atoms, 450 k-points): 19 s on 16 vCPUs (AMD EPYC).", "Together these used 23 vCPU-minutes."]}}